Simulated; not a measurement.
{"formula": "Cu2O", "space_group": "Pn-3m", "property": "point defect", "of": {"defect": "F on O's site"}, "method": {"name": "DD-RSH-CAM supercell at one k-point, with the atoms relaxed from where r²SCAN left them after a search in PBEsol, and corrected for its size, with r²SCAN's changes of energy in a larger supercell of 120 atoms", "program": "VASP 6.6.1, with our DFT code for the band gap and the permittivities, and pydefect 0.10.1 for the correction", "known_error": "Seventeen donors' levels were 0.19 eV from measured ones on average, but the six deeper than 0.1 eV were 0.4 off and the worst 1.7; those tests had no larger supercell and no relaxation in the hybrid."}, "notes": ["Charges from +1 to −1 were calculated, in a supercell of 54 atoms whose images lie 9.5 Å apart. There, at one mean-value k-point, away from Γ, VASP relaxed nine defect structures with PBEsol, and then, with r²SCAN, the best at each charge that the defect held. A relaxation stops, often at its first step in the second functional, once it is predicted to gain under 4 meV more in the first or 8 meV in the second, and that gain is counted. One that runs out of steps may have up to 50 meV left. The size correction (after Kumagai and Oba) uses a static permittivity of 9.2.", "Only the nearest neighbours are listed, so longer bonds may be left out.", "The remaining notes are on the crystal's structure and ground state.", "r²SCAN binds monovalent Cu in oxides too weakly against divalent Cu and the metal, by about 0.1 eV for each Cu atom in our test against measurement. So it makes Cu₂O unstable against CuO and Cu, though the real one is stable.", "r²SCAN puts Cu's and Ag's filled d levels too high, so such a compound's gap is typically 0.8 to 1.5 eV too narrow, and can close."], "values": {"host_band_gap_eV": 2.36, "stable_charges": [1, 0, -1], "transition_levels": [{"charges": "+1/0", "above_valence_band_eV": 0.72, "below_conduction_band_eV": 1.63}, {"charges": "0/-1", "above_valence_band_eV": 1.71, "below_conduction_band_eV": 0.65}]}, "structure": {"origin_choice": 2, "cell": {"a": 4.246}, "sites": [["Cu", "4b", 0, 0, 0], ["O", "2a", 0.25, 0.25, 0.25]], "relaxed_in": "r²SCAN", "starting_structure": "a measured one from the Crystallography Open Database"}, "ground_state": {"method": "r²SCAN", "program": "our DFT code", "energy_above_hull_meV_per_atom": 27, "magnetic_order": "none"}, "notes_on_the_results": {"notes": ["VASP then relaxed the perfect cell and three of the defect's structures in DD-RSH-CAM, on the same lattice. The perfect cell's atoms moved by up to 0.01 Å, which gained 0.01 eV, and the defect's structures were given the same moves beforehand. The valence-band top is the perfect cell's highest level, moved by r²SCAN's step from its k-point to the true top, and the gap of 2.4 eV is DD-RSH-CAM's by our DFT code. DD-RSH-CAM's share of exact exchange falls from 100% at short range to 12% at long range, which is the inverse of the crystal's electronic permittivity, and is half way between at 0.4 Å. In our tests DD-RSH-CAM gives Cu₂O its measured gap, but makes those of CuCl, CuBr and CuI 0.5 to 0.8 eV too wide.", "With r²SCAN, VASP also relaxed the states that are stable or nearly so in a larger supercell, of 120 atoms whose images lie 12.7 Å apart, and corrected them likewise. That changed their energies by +0.04 eV at +1, +0.01 eV at 0 and −0.01 eV at −1. DD-RSH-CAM wasn't run in that cell, and its energies at those charges are given the same changes.", "As the Fermi level rises through the gap, the defect's charge goes from +1 to 0, then −1. (+1/0) lies 0.72 eV above the valence-band top and 1.63 eV below the conduction-band bottom. (0/−1) lies 1.71 eV above the valence-band top and 0.65 eV below the conduction-band bottom.", "Counting from the valence-band top, the study from r²SCAN's energies, in HSE06's gap of 2.0 eV, has (+1/0) at 0.05 eV; (0/−1) at 1.03 eV. That puts (+1/0) 1.98 eV and (0/−1) 1.00 eV below HSE06's conduction-band bottom.", "At a charge of +1, it has 4 Cu at 1.95 to 1.98 Å, where O had 4 Cu at 1.84 Å. At a charge of 0, with one unpaired electron, it has 6 Cu at 2.08 to 2.46 Å, where O had 4 Cu at 1.84 Å, and lies 1.5 Å off the site. At a charge of −1, it has 6 Cu at 2.16 to 2.34 Å and 1 O at 2.49 Å, where O had 4 Cu at 1.84 Å, and lies 1.7 Å off the site.", "The defect's own relaxation in DD-RSH-CAM gained 0.05 eV at +1, 0.24 eV at 0 and 0.17 eV at −1.", "At a charge of +1 the defect can capture an electron from the conduction-band bottom, which frees 1.63 eV. Its luminescence isn't settled, since a carrier has a wide orbital, which in so small a cell gains too much by exchange with itself, so these numbers are only for information. The atoms then rearrange, by 14.3 amu^½ Å in mass-weighted distance, and give 0.97 eV to phonons, so the emission peaks at 0.66 eV. Of that relaxation, 0.02 eV is the correction for the cell's size, mostly for the ions' polarisation beyond it. The motion and its forces are only those within the cell. An atom moves by 1.5 Å or more, so that distance is too long if a like site lies nearer. By the forces that set off that motion, the phonons' mean energy is 11 meV, and so the Huang–Rhys factor is 84. That makes the band 0.25 eV wide at half its height in the cold, and 0.53 eV at 300 K. The two states' parabolas cross 0.11 eV up, which is the classical barrier to capture without light. Any error in DD-RSH-CAM's gap passes into these energies."]}, "run_times": {"this_property": ["Our DFT code, r²SCAN DFPT permittivity and Born charges with their ground state (6 atoms, 500 k-points, 500-point k-mesh for the density and further k-points of its own for the field's response): 26 s on 4 vCPUs (AMD EPYC).", "Our DFT code, RPA@r²SCAN dielectric matrix at one q-point with its ground state (6 atoms, 2×2×2 k-mesh, 687 empty bands, 150 eV screening cutoff): 6 s on 4 vCPUs (AMD EPYC).", "Our DFT code, DD-RSH-CAM single point (6 atoms, 256 k-points): 19 s on 16 vCPUs (AMD EPYC).", "Our DFT code, r²SCAN single point (6 atoms, 108 k-points): 4 s on 4 vCPUs (AMD EPYC).", "Our DFT code, HSE06 single point (6 atoms, 256 k-points): 11 s on 16 vCPUs (AMD EPYC).", "Our DFT code, r²SCAN single point with band energies (6 atoms, 256 k-points, bands at 4 k-points): 6 s on 4 vCPUs (AMD EPYC).", "Our DFT code, r²SCAN DFPT Γ-point phonons, permittivity and Born charges with their ground state (6 atoms, 500 k-points, 500-point k-mesh for the density and further k-points of its own for the field's response): 13 s on 16 vCPUs (AMD EPYC).", "pydefect, finite-size charge corrections, 13 runs: 1 to 4 s each on 4 vCPUs, summing to 28 s.", "Its runs, timed or not, include those on the perfect crystal, and the semilocal search for the defect's structures."]}}